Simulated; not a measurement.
{"formula": "GaCrS3", "space_group": "Pnma", "property": "a calculation that gave no result", "of": {"calculation": "magnetocrystalline anisotropy", "settings": {"functional": "r2SCAN", "self-consistent": false}}, "method": {"name": "magnetocrystalline anisotropy, for the crystal as relaxed in r²SCAN", "program": "dft"}, "notes": ["The remaining notes are on the crystal's structure and ground state.", "r²SCAN can choose the wrong magnetic order, or give one to a crystal that really has none."], "caution": "The crystal's structure or ground state is in some doubt; see the notes after the results.", "structure": {"cell": {"a": 9.783, "b": 3.586, "c": 11.881}, "sites": [["Ga", "4c", 0.2345, 0.25, 0.2042], ["Cr", "4c", 0.404, 0.25, 0.8903], ["S", "4c", 0.2615, 0.25, 0.3932], ["S", "4c", 0.4065, 0.25, 0.683], ["S", "4c", 0.4266, 0.25, 0.0953]], "relaxed_in": "r²SCAN", "starting_structure": "a calculated one from the Open Quantum Materials Database"}, "ground_state": {"method": "r²SCAN", "program": "dft", "energy_above_hull_meV_per_atom": 0, "magnetic_order": "antiferromagnetic"}, "notes_on_the_results": {"notes": ["The anisotropy is not settled, since the spins' response to spin–orbit coupling comes out unstable. An unstable response may be the method's fault, or the calculated collinear order may be no minimum.", "The remaining notes are on the crystal's structure and ground state.", "Without a U, the gap in r²SCAN of a compound with moments on an open d shell can be several times too narrow."]}, "run_times": {"this_calculation": ["r²SCAN single point with force-theorem magnetic anisotropy, stopped by an error, 3 runs (20 atoms, 24 k-points, spin-polarised): 33 to 69 s each on 16 vCPUs (AMD EPYC), summing to 2.3 min."]}}